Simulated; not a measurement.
{"formula": "La3Rh7P4", "space_group": "C2/m", "property": "orbital make-up of the electronic states", "method": {"name": "r²SCAN, with Löwdin's projections of the states", "program": "our DFT code", "known_error": "In our tests on 61 crystals, our DFT code and VASP agreed within 0.05 eV on a centre and 1 point on a share nine times in ten, but another choice of orbitals often changes a share by 10 to 60% of itself, and typically moves a centre by 0.1 eV, or by 0.3 for an early metal's d and 0.7 for a metal's p."}, "notes": ["Our DFT code projects the states on free atoms' orbitals, made orthogonal by Löwdin's method, and our own script averages over energy, so counts and shares are approximate.", "A shell's centre is the mean energy of the middle 80% of its filled states, over all its element's atoms, and its marks are the means around their 10% and 90% points. Its count includes its share of the bonds, so a formally empty shell has one too.", "Energies are from the Fermi level, and states are counted down to −12 eV, or −17 for La 5d and P 3p. A shell may have gaps between its marks, so its centre is a mean and needn't be a level. Weight in a distant band can pull a mark far out, and the centre too.", "Densities of states are of both spins, and are converged to about 5%, except beside narrow peaks and in dips. Those at the Fermi level are averaged over about 0.1 eV, so beside a steep edge they take in its tail.", "The rest of the states lies in shells that aren't named, such as most elements' outer s, or in no orbital, as between the atoms. Most metals' empty p shells aren't projected on, so their neighbours' counts and shares take in part of that weight.", "The d shell of La is wide enough to take in part of the neighbours' states, so its weight in the filled states and at the Fermi level can be too high.", "The f shell of La is empty in the free atom, so its count is mixed in from other states, and its weight in the filled states and at the Fermi level depends much on the projection."], "values": {"filled_shells": {"La 5d": {"electrons_per_atom": 2.2, "centre_eV": -3.11, "lower_mark_eV": null, "upper_mark_eV": -0.7}, "La 4f": {"electrons_per_atom": 0.2, "centre_eV": -2.17, "lower_mark_eV": -5.2, "upper_mark_eV": -0.4}, "Rh 4d": {"electrons_per_atom": 8.3, "centre_eV": -2.69, "lower_mark_eV": -5.2, "upper_mark_eV": -1.0}, "P 3p": {"electrons_per_atom": 3.5, "centre_eV": -4.56, "lower_mark_eV": -6.1, "upper_mark_eV": -1.2}}, "states_at_the_fermi_level_per_eV_per_atom": 0.64, "mean_states_per_eV_per_atom_in_ranges_from_the_fermi_level": {"−1.5 to 0 eV": 0.83, "−0.3 to 0 eV": 0.57, "0 to 0.3 eV": 0.5, "0 to 1.5 eV": 0.48}, "shares_at_the_fermi_level_percent": {"Rh 4d": 56, "P 3p": 19, "La 5d": 14, "La 4f": 3, "the rest": 8}, "states_at_the_fermi_level_per_eV_per_atom_of_its_element": {"La 5d": 0.42, "La 4f": 0.088, "Rh 4d": 0.72, "P 3p": 0.43}}, "structure": {"cell": {"a": 15.488, "b": 4.009, "c": 9.584, "beta": 126.51}, "sites": [["La", "2a", 0, 0, 0], ["La", "4i", 0.328, 0, 0.3287], ["Rh", "2c", 0, 0, 0.5], ["Rh", "4i", 0.1706, 0, 0.4232], ["Rh", "4i", 0.2987, 0, 0.9592], ["Rh", "4i", 0.4962, 0, 0.7333], ["P", "4i", 0.1098, 0, 0.8309], ["P", "4i", 0.336, 0, 0.712]], "relaxed_in": "r²SCAN", "starting_structure": "a calculated one from the Alexandria database"}, "ground_state": {"method": "r²SCAN", "program": "our DFT code", "energy_above_hull_meV_per_atom": 102, "magnetic_order": "none"}, "notes_on_the_results": {"notes": ["Part of La 5d lies far down, among the s bands, which pull its lower mark down to −8.4 eV, so that isn't given as a value.", "Within 1.5 eV of the Fermi level the density of states, per eV and atom and averaged over about 0.1 eV, is highest (1.36) at −1.30 eV. Within 1.5 eV of the Fermi level it is lowest (0.28) at +1.45 eV."]}, "run_times": {"this_property": ["Our DFT code, r²SCAN single point with density of states (14 atoms, 10×10×10 k-mesh, 18×18×18 k-mesh for the density of states): 8.6 min on 16 vCPUs (Intel Xeon)."]}}